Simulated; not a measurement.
{"formula": "ZnSO4", "space_group": "F-43m", "property": "refractive index and optical absorption", "method": {"name": "r²SCAN by independent particles, moved to HSE06's gap, without excitons, local fields, phonons or spin–orbit coupling", "program": "dft", "known_error": "In our tests on 54 crystals with direct gaps over 1.2 eV, it missed the refractive index measured below the gap by 3% on average, while Abbe numbers were about a quarter too high, and absorption near the edge was often only half the measured."}, "notes": ["The onsets share the error of HSE06's gap. In our tests on 19 crystals other than halides to which it gave over 6 eV, HSE06 missed the measured gap, mostly an edge of absorption, by 0.65 eV on average, and was usually too narrow.", "The remaining notes are on the crystal's structure and ground state.", "A real form can lie above another if it is made at high pressure or temperature. DFT can also misrank two forms, as r²SCAN puts rutile above anatase, and hcp Co above bcc.", "The gap in r²SCAN is typically 20 to 30% too narrow, by our tests."], "structure": {"cell": {"a": 7.789}, "sites": [["Zn", "4a", 0, 0, 0], ["S", "4c", 0.25, 0.25, 0.25], ["O", "16e", 0.1414, 0.1414, 0.1414]], "relaxed_in": "r²SCAN", "starting_structure": "a calculated one from the Materials Project"}, "values": {"refractive_index_at_long_wavelengths": 1.41, "electronic_permittivity": 2.0, "refractive_index_at_589_nm": 1.42, "abbe_number": 71, "onset_of_direct_absorption_at_1_per_μm_eV": 7.17, "onset_above_band_gap_eV": 0.67, "onset_of_direct_absorption_at_10_per_μm_eV": 7.98, "direct_absorption_at_589_nm_per_μm": 0, "efficiency_of_an_ideal_solar_cell_0.5_μm_thick_by_direct_absorption_percent": 0.0}, "measured": ["Measured on ZnSO4 (Pnma): refractive index 1.658 (298 K).", "Measured on ZnSO4 (zinkosite, Pnma): refractive index 1.669 (at 589 nm)."], "ground_state": {"method": "r²SCAN", "program": "dft", "energy_above_hull_meV_per_atom": 97, "magnetic_order": "none"}, "notes_on_the_results": {"notes": ["Every transition is moved up by 1.23 eV, which makes the least direct gap 6.50 eV, as in HSE06. That is also its band gap.", "The transition across r²SCAN's least direct gap, at Γ, is forbidden or nearly so: its Kane energy 2|p|²/m is under 0.01 eV. The first transition at that point whose mean Kane energy is 1 eV or more lies 1.32 eV higher.", "Direct absorption that is under 1 per μm, but can still matter in a thick piece, begins at the least direct gap of 6.50 eV.", "Up to 14 eV, the mean ε₂, smoothed, has 5 peaks, of which the lowest in energy and the most prominent are 0.83 at 9.1 eV, 1.1 at 9.8 eV, 2.3 at 12.5 eV and 2.6 at 13.3 eV.", "The remaining notes are on the crystal's structure and ground state.", "The crystal lies 97 meV per atom above another structure of this formula, one built by analogy with a form of MgSO₄, in space group Cmcm."]}, "run_times": {"this_property": ["HSE06 single point (6 atoms, 4×4×4 k-mesh): 6 s on 16 vCPUs (AMD EPYC).", "r²SCAN single point with independent-particle optics, 2 runs (6 atoms, 5×5×5 k-mesh): 5 s (1 k-point for the optics, 15 empty bands) and 12 s (24 empty bands) on 4 vCPUs (AMD EPYC).", "Together these used 2.7 vCPU-minutes."]}}